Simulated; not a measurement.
{"property": "core-level binding energies and their shifts (XPS)", "surface": "Ir(111), with a quarter layer of O in fcc hollows (2×2)", "species": "SiMe3Cl (chlorotrimethylsilane), adsorbed whole. Its Cl is bonded to 1 Ir of the surface.", "structure_from": "r²SCAN+rVV10 in our DFT code relaxed it, after a search with a learned potential. It's the lowest structure found in which the adsorbate stays whole, but the search also met a lower product of a reaction. In that functional it lies at -0.92 eV from the clean slab and the free adsorbate.", "series": ["Core levels after adsorption of trimethylsilyl compounds, Me3SiX, on Ir(111), with a quarter layer of O in fcc hollows (2×2), changing the group X", "Core levels after adsorption of the methylchlorosilanes on Ir(111), with a quarter layer of O in fcc hollows (2×2), changing the number of Cl", "Core levels after adsorption of SiMe3Cl on metals with adsorbed O, changing the metal, with its usual cover of O"], "slab": "The slab was cut from the bulk crystal, with 4 atomic layers. The lowest 2 are held at the bulk's places. Here its cell has 64 Ir, 4 O, Si, 3 C, 9 H and Cl in all, on 1.02 nm², which makes 0.98 of the added species per nm².", "definition": "A binding energy is the energy that takes one electron out of that atom's core shell, with the other electrons relaxed and the nuclei held, as in the main line of an X-ray photoelectron spectrum (XPS). It counts from the Fermi level. For a shift from a gas, the clean face's work function is added. A shift is this line less the other, so that a positive one is a higher binding energy. Its initial-state part is the change in the depth of the shell's Kohn–Sham level without a hole, and its final-state part is the rest, which is negative where the hole is better screened. Satellites, multiplets and vibrations are left out.", "method": "Plane-wave PAW DFT in VASP 6.6.1, in r²SCAN, RPBE and PBEsol, all on that one structure, with a cutoff of 450 eV, real-space projectors, Gaussian smearing of 0.15 eV, a shifted 3×3 mesh, and the Coulomb kernel cut off across the vacuum. The PAW files are Ir, O, Si_GW, C, H and Cl_GW. Each energy is the difference of two self-consistent total energies, with and without the hole (ΔSCF). The hole is spherical and has no spin, and the rest of the core is frozen. The runs have no spin. The electron goes to the Fermi level. Our own classical correction, for a charge and its mirror image with the calculated dipole, takes out the repulsion of the hole's periodic images. Charges are Bader's, from critic2, and count the hole's own. They're only a rough guide to a shift, since a hole makes its atom's basin swell, and the border between two atoms of one element moves easily. So a species' gain of Bader electrons overstates what the hole draws from the slab, most of all where its atom is bonded to the surface. A bond here is a distance within about 0.4 Å of the sum of two covalent radii.", "scale": "The calculation gives only differences, so each functional is made to match one measured line of each element, which no shift depends on: Si 2p3/2 at 107.1 eV in SiH4 gas (our estimate from the 107.3 eV that Ozaki et al., 2016 give for Si 2p, which we take for the doublet's centre); Cl 2p3/2 at 207.39 eV in HCl gas (as given by Beach, 1985); C 1s at 290.84 eV in CH4 gas (as given by Wang and Chong, 2025); Ir 4f7/2 at 60.8 eV from the Fermi level in iridium (as given by the X-Ray Data Booklet).", "known_errors": "Our lab check was on faces of metals, clean and with atoms or small molecules. r²SCAN missed 19 measured shifts of the substrate's own top atoms by 0.07 eV on average, or 20% of their mean size (RPBE by 0.06 eV and PBEsol by 0.06 eV), and by 0.1 at most, and had the right sign in 15 of the 15 of 0.2 eV or more. It missed 34 binding energies by 0.20 eV on average, or 0.05% (RPBE by 0.26 eV and PBEsol by 0.27 eV), and by 0.7 at most. In a change of those from one species or surface to another it missed by 0.29 eV, or 23% of the changes' mean size. That met our own marks. It had no case like this one, with such a species on this sort of substrate, so these values' errors may be larger. On the molecules by which we chose the PAW files, r²SCAN's shifts differed on average from those of all-electron PySCF, whose whole core relaxes, by 0.18 eV for Si (7%; 6 molecules; 0.11 eV in the final-state part alone), 0.09 eV for Cl (3%; 7 molecules; 0.03 eV in the final-state part alone) and 0.05 eV for C (1%; 10 molecules; 0.03 eV in the final-state part alone). No all-electron calculation has tested the frozen core of Ir. In tests on Al, Cu or Ru, a line moved by 0.02 eV on average and 0.07 at most with the holes twice as far apart, at the same coverage (6 holes, in PBEsol); by 0.01 eV on average and 0.02 at most with a finer k-mesh (6 holes, in PBEsol); by 0.04 eV on average and 0.14 at most with a cutoff of 600 eV and exact projectors (6 holes, in r²SCAN). At the top of a tall species the holes' distance moved one by 0.11 eV. No thicker slab of a metal was tested. No shift of a surface species from a free molecule was checked against measurements, and such a one also has the error of the face's vacuum level. The lines are for this coverage, and include the field of the species in the other cells. In three PBEsol tests outside metals, a quarter of the coverage moved a line by 0.14 to 0.37 eV, or 14 to 27% of the species' change to the vacuum level. A line also depends on its structure: bonds 0.02 Å shorter moved one molecule's Hf 4f by 0.22 eV.", "substrate": {"about": "Its own lines are of a hole in a supercell of 64 atoms of the bulk crystal, at the slab's calculated lattice. The scales' crystals have lattices of their own, so even a pure metal's line can differ a little from the one that sets its scale.", "binding_energy_eV": {"Ir 4f7/2": {"r²SCAN": 60.81, "RPBE": 60.81, "PBEsol": 60.81}}, "clean_face's_work_function_eV": {"r²SCAN": 5.71, "RPBE": 5.47, "PBEsol": 5.73}, "work_function_with_the_species_in_r²SCAN_eV": 4.45}, "lines": [{"line": "Si 2p3/2", "atom": "Si1", "which_is": "Si in SiMe3Cl, bonded to 3 C and Cl", "atoms_like_it_with_itself": 1, "bond_lengths_ang": {"C": [1.85, 1.85, 1.86], "Cl": [2.15]}, "height_over_the_clean_face's_outermost_heavy_atom_ang": 2.8, "binding_energy_eV": {"r²SCAN": 100.91, "RPBE": 100.9, "PBEsol": 100.83}, "shifts": [{"from": "free SiMe3Cl's Si bonded to 3 C and Cl", "eV": {"r²SCAN": -0.29, "RPBE": -0.44, "PBEsol": -0.33}, "initial-state_part_in_r²SCAN_eV": 1.43, "final-state_part_in_r²SCAN_eV": -1.72}], "in_r²SCAN": {"bader_charge_without_and_with_the_hole_e": [2.77, 1.8], "species'_gain_of_bader_electrons_with_the_hole": 0.44, "correction_for_the_hole's_images_already_included_eV": -0.18}}, {"line": "Cl 2p3/2", "atom": "Cl2", "which_is": "Cl in SiMe3Cl, bonded to Si, and to Ir of the surface", "atoms_like_it_with_itself": 1, "bond_lengths_ang": {"Si": [2.15], "surface Ir": [2.53]}, "height_over_the_clean_face's_outermost_heavy_atom_ang": 1.3, "binding_energy_eV": {"r²SCAN": 199.2, "RPBE": 199.24, "PBEsol": 199.2}, "shifts": [{"from": "free SiMe3Cl's Cl bonded to Si", "eV": {"r²SCAN": -0.41, "RPBE": -0.55, "PBEsol": -0.39}, "initial-state_part_in_r²SCAN_eV": 2.17, "final-state_part_in_r²SCAN_eV": -2.58}], "in_r²SCAN": {"bader_charge_without_and_with_the_hole_e": [-0.66, -0.07], "species'_gain_of_bader_electrons_with_the_hole": 0.36, "correction_for_the_hole's_images_already_included_eV": -0.08}}, {"line": "C 1s", "atom": "C3", "which_is": "C in SiMe3Cl, bonded to 3 H and Si", "atoms_like_it_with_itself": 3, "bond_lengths_ang": {"H": [1.09, 1.09, 1.09], "Si": [1.85]}, "height_over_the_clean_face's_outermost_heavy_atom_ang": 2.8, "doubt": "With a hole in every cell the work function is under 2 eV, so the species probably draws too many electrons. In one such test, putting the holes twice as far apart cut those by 30%, and the line by 0.11 eV.", "binding_energy_eV": {"r²SCAN": 284.07, "RPBE": 284.21, "PBEsol": 284.09}, "shifts": [{"from": "free SiMe3Cl's C bonded to 3 H and Si", "eV": {"r²SCAN": -0.36, "RPBE": -0.44, "PBEsol": -0.38}, "initial-state_part_in_r²SCAN_eV": 1.11, "final-state_part_in_r²SCAN_eV": -1.47}], "in_r²SCAN": {"bader_charge_without_and_with_the_hole_e": [-0.7, -1.42], "species'_gain_of_bader_electrons_with_the_hole": 0.25, "range_of_the_like_atoms'_initial-state_shifts_from_this_one_eV": [0.0, 0.18], "correction_for_the_hole's_images_already_included_eV": -0.28}}, {"line": "Ir 4f7/2", "atom": "Ir4", "which_is": "surface Ir bonded to 9 Ir, and to Cl of the species", "atoms_like_it_with_itself": 1, "bond_lengths_ang": {"Ir": "2.72 to 2.73", "species Cl": [2.53]}, "height_over_the_clean_face's_outermost_heavy_atom_ang": -1.2, "binding_energy_eV": {"r²SCAN": 60.33, "RPBE": 60.34, "PBEsol": 60.37}, "shifts": [{"from": "the substrate's own line", "eV": {"r²SCAN": -0.48, "RPBE": -0.47, "PBEsol": -0.44}, "initial-state_part_in_r²SCAN_eV": -0.49, "final-state_part_in_r²SCAN_eV": 0.01}], "in_r²SCAN": {"bader_charge_without_and_with_the_hole_e": [0.04, -0.12], "correction_for_the_hole's_images_already_included_eV": 0.0}}], "agreement_of_the_functionals": {"shifts_whose_sign_they_agree_on": 4, "shifts_whose_sign_they_disagree_on": 0, "their_mean_span": "0.10 eV, or 27% of the shifts' mean size"}, "clean_face's_top_atoms'_binding_energies_in_r²SCAN_eV": ["Ir bonded to O and 9 Ir, 1.2 Å deep: 60.71", "Ir bonded to 9 Ir, 1.3 Å deep: 60.08", "Ir bonded to 12 Ir, 3.4 Å deep: 60.88"], "structure": {"about": "In Å, with z along the outward normal. The atoms with lines are numbered, and the rest of the species and the slab's nearest atoms follow.", "cell_ang": [[10.844, 0.0, 0.0], [-5.422, 9.391, 0.0], [0.0, 0.0, 24.0]], "atoms": ["Si1 0.00 0.00 0.00", "Cl2 1.44 -0.60 -1.49", "C3 -0.11 1.85 -0.03", "Ir4 1.23 -0.50 -4.00", "H -0.70 2.19 0.83", "H 0.89 2.29 0.05", "H -0.59 2.22 -0.94", "C 0.87 -0.61 1.53", "H 0.27 -0.36 2.41", "H 1.00 -1.69 1.50", "H 1.85 -0.15 1.64", "C -1.58 -0.92 -0.28", "H -1.39 -1.97 -0.51", "H -2.18 -0.88 0.64", "H -2.17 -0.50 -1.09", "O -1.48 1.07 -2.81", "Ir 1.23 -2.06 -6.23", "Ir -0.12 0.28 -6.24", "Ir 2.58 0.28 -6.23", "Ir -0.19 -2.82 -4.01", "Ir -1.49 -0.57 -4.01", "Ir -0.06 1.90 -4.01", "Ir 2.65 -2.82 -4.01", "Ir 3.96 -0.56 -4.01", "Ir 2.53 1.90 -4.00", "O 3.94 1.07 -2.80", "O 1.23 -3.62 -2.80"]}, "run_times": ["the ground state of a slab in VASP, in PBEsol and then RPBE and then r²SCAN (82 atoms): 3,194 s on 16 vCPUs (Intel Xeon).", "a core hole of a slab in VASP, in PBEsol and then RPBE and then r²SCAN, 4 runs (82 atoms): 2,048 to 3,775 s each on 16 vCPUs (AMD EPYC)."]}